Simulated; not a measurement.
{"formula": "C13H14Br2", "space_group": "P-1", "property": "effective masses", "method": {"name": "r²SCAN+rVV10 without spin–orbit coupling or phonons, as the bare bands' conductivity masses, averaged over each edge's carriers at 300 K", "program": "The DFT code and BoltzTraP2 26.3.1"}, "notes": ["A carrier's mass is the harmonic mean over directions.", "The distance to the next band is the least at one k-point, among the states within 0.1 eV of the edge.", "Values are capped at 50 mₑ. A heavier mass is only rough, and the interpolation's noise can make it far too light.", "Coordinates of k are in the reciprocal axes of the conventional cell.", "The remaining notes are on the crystal's structure and ground state.", "In a crystal of molecules, the gap in r²SCAN+rVV10 was typically 35 to 45% narrower than by G₀W₀ in our tests."], "values": {"electron_mass_mₑ": 11, "electron_masses_by_direction_mₑ": {"at 11° from [1−1−1]": 5.0, "at 14° from [110]": 19, "at 3° from [101]": 39}, "electron_density_of_states_mass_mₑ": 9.9, "effective_density_of_conduction_states_at_300_K_per_cm3": 7.8e+20, "conduction_bottom_at": "near k = (−0.46, 0.32, 0.34)", "distance_to_the_next_conduction_band_eV": 0.0, "hole_mass_mₑ": 6.0, "hole_masses_by_direction_mₑ": {"at 8° from [01−1]": 2.5, "at 8° from the normal to the bc plane": 12, "at 3° from [011]": "over 50"}, "hole_density_of_states_mass_mₑ": 8.6, "effective_density_of_valence_states_at_300_K_per_cm3": 6.4e+20, "valence_top_at": "zone-boundary point k = (0.5, −0.5, 0.5)", "distance_to_the_next_valence_band_eV": 0.01}, "structure": {"cell": {"a": 7.323, "b": 9.306, "c": 9.867, "alpha": 111.29, "beta": 96.14, "gamma": 100.04}, "sites": [["C", "2i", 0.0313, 0.2507, 0.0564], ["C", "2i", 0.0633, 0.6518, 0.8309], ["C", "2i", 0.1345, 0.4153, 0.1681], ["C", "2i", 0.1862, 0.6819, 0.7306], ["C", "2i", 0.1863, 0.6594, 0.5723], ["C", "2i", 0.2446, 0.6042, 0.8288], ["C", "2i", 0.259, 0.985, 0.7341], ["C", "2i", 0.2689, 0.8165, 0.6971], ["C", "2i", 0.3095, 0.4583, 0.8142], ["C", "2i", 0.3725, 0.0311, 0.2919], ["C", "2i", 0.3832, 0.0104, 0.1347], ["C", "2i", 0.4104, 0.6171, 0.9361], ["C", "2i", 0.4437, 0.9385, 0.7489], ["H", "2i", -0.0092, 0.2355, 0.9421], ["H", "2i", 0.0692, 0.1495, 0.0722], ["H", "2i", 0.0551, 0.6473, 0.5022], ["H", "2i", 0.1598, 0.5087, 0.1267], ["H", "2i", 0.2449, 0.4233, 0.2547], ["H", "2i", 0.2251, 0.372, 0.8461], ["H", "2i", 0.2129, 0.0476, 0.836], ["H", "2i", 0.2241, 0.0211, 0.6434], ["H", "2i", 0.2829, 0.5923, 0.5166], ["H", "2i", 0.3413, 0.0988, 0.0987], ["H", "2i", 0.3483, 0.8904, 0.0519], ["H", "2i", 0.3939, 0.6357, 0.0486], ["H", "2i", 0.3826, 0.4084, 0.7244], ["H", "2i", 0.4503, 0.3303, 0.0744], ["Br", "2i", 0.2786, 0.2092, 0.4114], ["Br", "2i", 0.2917, 0.8465, 0.3357]], "relaxed_in": "r²SCAN+rVV10", "starting_structure": "a measured one from the Crystallography Open Database"}, "ground_state": {"method": "r²SCAN+rVV10", "program": "dft", "energy_above_hull_meV_per_atom": 352, "magnetic_order": "none"}, "notes_on_the_results": {"notes": ["The valence band comes within 0.02 eV of its top at a point near k = (−0.46, 0.32, 0.34) too.", "Holes, whose edge lies at the zone-boundary point k = (0.5, −0.5, 0.5): 2.53 mₑ at 8° from [01−1], 11.6 at 8° from the normal to the bc plane and 55 at 3° from [011], with a harmonic mean of 6.00. Their band comes within 0.02 eV of that edge at a point near k = (−0.46, 0.32, 0.34), where the gap counts as direct. Their density-of-states mass, with all bands and valleys, is 8.64 mₑ. At the edge's own wavevector, the next band lies 0.24 eV lower. Among the states within 0.1 eV of the edge, that vertical distance falls to about 0.01 eV.", "The remaining notes are on the crystal's structure and ground state.", "Its volume ends 6% smaller than in the measured structure from which it began. The calculation leaves out thermal and zero-point expansion."], "on_the_method": {"known_error": "We have no test on crystals of molecules or on bands as narrow as its electrons' and holes', whose masses depend strongly on the functional, and whose real carriers often hop as small polarons."}}, "run_times": {"this_property": ["r²SCAN+rVV10 single point with band energies, 6 runs (58 atoms, 24 k-points): from 20 s (bands at 2 k-points) to 54 s (bands at 301 k-points) on 16 vCPUs, summing to 3.4 min.", "BoltzTraP2, band interpolation and Boltzmann transport (58 atoms, 9 bands, 584 irreducible k-points): 4 s on 4 vCPUs (AMD EPYC).", "Together these used 54 vCPU-minutes."]}}